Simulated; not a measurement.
{"formula": "Cu2NpCl6", "space_group": "P2_1/c", "property": "magnetic ordering temperature, exchange couplings and magnons", "method": {"name": "r²SCAN+U+rVV10 (U = 3 eV on Cu) fit to collinear orders' energies, with a classical Monte Carlo", "program": "The DFT code and UppASD 6.0.2", "known_error": "Our tests had too few crystals with such spins to give its error."}, "notes": ["These values belong to the calculated collinear order, which may well not be the real one, and another order would have others.", "The couplings are from the energies of collinear orders, with the relaxed crystal held. 13 runs were made, in cells of up to 36 atoms. The k-meshes have 12 to 24 points.", "The Curie–Weiss temperature is much rougher than an ordering temperature, and can have the wrong sign where couplings compete.", "With the same couplings, quantum spins S would have mean-field and Curie–Weiss temperatures (S + 1)/S times as large as these classical ones.", "With a U the couplings and magnons may still be too strong. Classical spins order too low, which can hide that in the temperature.", "The remaining notes are on the crystal's structure and ground state.", "A partly filled 5f shell has several states in r²SCAN, and a calculation can end in one that is up to 0.1 eV per atom above the lowest, with another gap and another ranking of the magnetic orders.", "The ground state's moments on neptunium are the spins alone, without the orbital moments that spin–orbit coupling brings. The real moments on neptunium, and their order, may be quite different, or they may vanish.", "r²SCAN puts the filled 5f levels of neptunium too high and the empty ones too low, so the real gap may be much wider than r²SCAN's, as it was by 1.5 to 2 eV in our tests of three dioxides.", "r²SCAN+U+rVV10 can choose the wrong magnetic order, or give one to a crystal that really has none."], "caution": "Some of these results are doubtful; see the notes after them.", "structure": {"cell": {"a": 6.169, "b": 6.278, "c": 12.545, "beta": 117.01}, "sites": [["Cu", "4e", 0.4357, 0.1635, 0.8415], ["Np", "2a", 0, 0, 0], ["Cl", "4e", 0.0574, 0.1775, 0.8264], ["Cl", "4e", 0.2579, 0.6717, 0.0002], ["Cl", "4e", 0.4115, 0.1745, 0.1633]], "relaxed_in": "r²SCAN+U+rVV10 (U = 3 eV on Cu)", "starting_structure": "a calculated one from the Alexandria database"}, "values": {"curie_temperature_K": null}, "ground_state": {"method": "r²SCAN+U+rVV10", "program": "dft", "energy_above_hull_meV_per_atom": 0, "magnetic_order": "ferromagnetic", "kind_of_order_is_decided_in_this_method": false}, "notes_on_the_results": {"notes": ["Because of the f moments of Np, none of the figures below is given as a value.", "They are fitted to E = −Σ J e·e over pairs of unit vectors, so a positive J favours parallel spins. There are 5 couplings, out to 8.8 Å, which take in those of longer bonds. The fit has no separate term for one bond within that reach, at 8.80 Å, so its coupling is either missing or taken in by others. The fit misses the energies by 0.00 meV per spin, where those energies span 0.23 meV per spin. The spins are Np 3.0 μB, by the orders' net moments. Spin–orbit coupling is left out, and the functional describes the f moments of Np badly, so what follows may be far from the truth. One of the orders lies 0.16 meV per spin below the calculated order.", "The chief couplings in meV, each with the first atom's number of such neighbours: Np–Np −0.06 (2 at 6.17 Å), −0.02 (2 at 6.28 Å), +0.01 (4 at 7.01 Å), +0.01 (4 at 7.22 Å), −0.04 (2 at 8.80 Å).", "All of one atom's couplings add up to: Np −0.15 meV.", "Cooled in UppASD, the model ends in another collinear order, 0.16 meV per spin below this order. In that state the Np–Np pairs at 6.17 Å that are parallel in this order have a mean cosine of −1.00, and the Np–Np pairs at 8.80 Å that are parallel in this order have a mean cosine of −1.00.", "In a classical Monte Carlo (UppASD) the cooled state orders at 0.36 K, against 0.65 K in mean field. That state isn't the collinear order that was calculated. The Curie–Weiss temperature is −0.56 K for these classical spins.", "The remaining notes are on the crystal's structure and ground state.", "The crystal's relaxation moved far from the starting structure.", "The crystal's strongest bonds, judged by their lengths, formed chains before its relaxation, and now form a three-dimensional network.", "The magnetic order is undecided, since the lowest states are too close to rank with confidence.", "The gap depends on the order: in r²SCAN+U+rVV10 and on the same k-points, another state, with opposed spins and no net moment, has a gap that is 0.15 eV wider."]}, "run_times": {"this_property": ["r²SCAN+U+rVV10 single point, 13 runs (spin-polarised): from 59 s (18 atoms, 24 k-points) to 7.0 min (36 atoms, 12 k-points) on 16 vCPUs, summing to 31 min.", "UppASD, classical Heisenberg Monte Carlo temperature scan with the model's ground state (2 spins and 14 couplings per cell, supercells of some thousands of spins): 31 s on 16 vCPUs (AMD EPYC).", "Together these used 8.5 vCPU-hours."]}}